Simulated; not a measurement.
{"formula": "Tl2RuCl2F4", "space_group": "P-1", "property": "Bader charges", "method": {"name": "r²SCAN, with Bader's analysis of the density", "program": "our DFT code", "known_error": "In our tests on over 100 crystals, our DFT code's and VASP's mean charges of an element differed by 0.01 e in the median, and by about 0.3 e at most, in perchlorates, where our DFT code's match a calculation with all the electrons."}, "notes": ["A Bader charge is not an oxidation state: in a salt it's usually smaller, and in an alloy it also counts how the atoms share the space.", "Our own script averages the atoms' charges, and gives any maximum of the density on a bond between two like atoms of a non-metal or metalloid to those atoms.", "The values leave out spin–orbit coupling.", "The remaining notes are on the crystal's structure and ground state.", "The crystal's structure is within 0.1 Å of space group C2/m.", "The magnetic orders were compared without spin–orbit coupling, which is strong on Ru, and can change which is lowest.", "r²SCAN can choose the wrong magnetic order, or give one to a crystal that really has none."], "caution": "The crystal's structure or ground state is in some doubt; see the notes after the results.", "values": {"mean_charges_e": {"Tl": 0.87, "Ru": 1.95, "Cl": -0.52, "F": -0.66}, "mean_basin_volumes_Å3": {"Tl": 30.5, "Ru": 11.1, "Cl": 30.4, "F": 15.6}}, "structure": {"cell": {"a": 6.371, "b": 6.398, "c": 6.6, "alpha": 118.17, "beta": 117.45, "gamma": 91.73}, "sites": [["Tl", "2i", 0.2545, 0.7535, 0.4981], ["Ru", "1a", 0, 0, 0], ["Cl", "2i", 0.2643, 0.2613, 0.9985], ["F", "2i", 0.1131, 0.7331, 0.8467], ["F", "2i", 0.2659, 0.1002, 0.3671]], "relaxed_in": "r²SCAN", "starting_structure": "a calculated one from the Alexandria database"}, "ground_state": {"method": "r²SCAN", "program": "our DFT code", "energy_above_hull_meV_per_atom": 4, "magnetic_order": "antiferromagnetic"}, "notes_on_the_results": {"notes": ["The basins leave out 2% of the cell, where the density is under 0.001 electrons per bohr³.", "The remaining notes are on the crystal's structure and ground state.", "The crystal's relaxation began in space group I4/mmm with 9 atoms in the primitive cell, and didn't keep that symmetry.", "The ground state's band edges weren't searched for again with spin–orbit coupling, so its gap with that may be too wide.", "Without a U, the gap in r²SCAN of a compound with moments on an open d shell can be several times too narrow."]}, "run_times": {"this_property": ["Our DFT code, r²SCAN single point with Bader charges (36 atoms, 60 k-points, spin-polarised): 2.1 min on 16 vCPUs (AMD EPYC)."]}}